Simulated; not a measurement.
{"formula": "Sc3Ru2RhSn3", "space_group": "P-62m", "property": "electric field gradients and quadrupole couplings", "method": {"name": "r²SCAN", "program": "dft", "known_error": "In our tests on 74 crystals, 83 quadrupole couplings of various elements lay typically 10% from the measured ones, and within 25% four times in five, though small ones can be far off."}, "notes": ["The gradients are for atoms at rest. Vzz is the tensor's principal value of largest size. A coupling is the size of eQVzz/h, for the isotope's tabulated quadrupole moment Q (Stone, IAEA, INDC(NDS)-0833, 2021).", "Spin–orbit coupling is left out, which can move the gradients at and beside Sn. In our tests it moved some heavy elements' by next to nothing, and Bi's in Bi₂Se₃ by over half."], "caution": "Some of these results are doubtful; see the notes after them.", "structure": {"cell": {"a": 7.547, "c": 3.397}, "sites": [["Sc", "3f", 0.3918, 0, 0], ["Ru", "2d", "1/3", "2/3", 0.5], ["Rh", "1a", 0, 0, 0], ["Sn", "3g", 0.7219, 0, 0.5]], "relaxed_in": "r²SCAN", "starting_structure": "a calculated one from the Alexandria database"}, "values": {"sites": {"Sc": {"Vzz_1e21_V_per_m2": 1.68, "asymmetry": 0.1, "Vzz_axis": "at right angles to c (towards a neighbouring Rh)", "isotope": "45Sc", "quadrupole_coupling_size_MHz": 8.93, "highest_NQR_line_MHz": 1.91}, "Ru": {"Vzz_1e21_V_per_m2": 9.76, "asymmetry": 0.0, "isotope": "101Ru", "quadrupole_coupling_size_MHz": 109, "highest_NQR_line_MHz": 32.6}, "Rh": {"Vzz_1e21_V_per_m2": 10.5, "asymmetry": 0.0}, "Sn": {"Vzz_1e21_V_per_m2": 14.3, "asymmetry": 0.18}}}, "ground_state": {"method": "r²SCAN", "program": "dft", "energy_above_hull_meV_per_atom": 74, "magnetic_order": "none"}, "notes_on_the_results": {"notes": ["Among the atoms of Sc, Vzz lies along 3 different directions.", "At Ru, Rh and Sn, a coarser mesh of k-points may change the gradient by up to a quarter, or by 0.04 × 10²¹ V/m² where it is small."]}, "run_times": {"this_property": ["r²SCAN single point with electric field gradients (9 atoms, 2,904 k-points): 20 s on 16 vCPUs (AMD EPYC).", "r²SCAN single point with electric field gradients (9 atoms, 1,539 k-points): 46 s on 4 vCPUs (AMD EPYC).", "Together these used 8.4 vCPU-minutes."]}}